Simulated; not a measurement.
{"formula": "Cs4CaNp3O12", "space_group": "Im-3m", "property": "band gap", "method": {"name": "HSE06, without phonons or spin–orbit coupling", "program": "dft", "known_error": "We have no test on such magnets, and in our tests on four magnetic dioxides of actinides HSE06 missed the measured gap by 0.3 eV on average."}, "notes": ["Spin–orbit coupling, which is left out, splits a partly filled f shell, and may change this gap markedly.", "The remaining notes are on the crystal's structure and ground state.", "A partly filled 5f shell has several states in r²SCAN, and a calculation can end in one that is up to 0.1 eV per atom above the lowest, with another gap and another ranking of the magnetic orders.", "The ground state's moments on neptunium are the spins alone, without the orbital moments that spin–orbit coupling brings. The real moments on neptunium, and their order, may be quite different, or they may vanish.", "r²SCAN puts the filled 5f levels of neptunium too high and the empty ones too low, so the real gap may be much wider than r²SCAN's, as it was by 1.5 to 2 eV in our tests of three dioxides.", "r²SCAN can choose the wrong magnetic order, or give one to a crystal that really has none."], "caution": "The crystal's structure or ground state is in some doubt; see the notes after the results.", "structure": {"cell": {"a": 8.775}, "sites": [["Cs", "8c", 0.25, 0.25, 0.25], ["Ca", "2a", 0, 0, 0], ["Np", "6b", 0, 0.5, 0.5], ["O", "12d", 0.25, 0, 0.5], ["O", "12e", 0.2805, 0, 0]], "relaxed_in": "r²SCAN", "starting_structure": "a calculated one from the Alexandria database"}, "values": {"band_gap_eV": 3.27, "gap_type": null, "least_direct_gap_eV": null, "band_gap_with_spin_orbit_eV": null}, "ground_state": {"method": "r²SCAN", "program": "dft", "energy_above_hull_meV_per_atom": 30, "band_gap_eV": 1.71, "band_gap_with_spin_orbit_eV": 1.17, "magnetic_order": "antiferromagnetic"}, "notes_on_the_results": {"notes": ["Whether the gap is direct is left open, since the calculated cell, of 40 atoms, is nearly 8 copies of a smaller one, whose bands it folds together.", "HSE06 with spin–orbit coupling isn't set up here for magnets. The change that the coupling makes in r²SCAN would leave a gap of 2.73 eV, but what it does to this partly filled shell there needn't hold in HSE06.", "The remaining notes are on the crystal's structure and ground state.", "The ground state's band edges weren't searched for again with spin–orbit coupling, so its gap with that may be too wide."]}, "run_times": {"this_property": ["HSE06 single point with band energies, 2 runs (40 atoms, 3×3×3 k-mesh, bands at 4 k-points, spin-polarised): 8.4 to 10 min each on 32 vCPUs (Intel Xeon).", "PBEsol+U single point, 2 runs (40 atoms, 4 k-points, spin-polarised): 22 to 35 s each on 4 vCPUs (Intel Xeon).", "PBEsol+U search for the lowest filling of the orbitals (40 atoms, 4 k-points, spin-polarised, light settings): 34 s on 4 vCPUs (Intel Xeon).", "Together these used 10 vCPU-hours."]}}